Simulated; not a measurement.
{"formula": "HgCd3S4", "space_group": "P-43m", "property": "doping limits", "method": {"name": "r²SCAN+rVV10 supercells of the charged native defects, at one k-point, corrected for their size, and set against HSE06's band edges", "program": "VASP 6.6.1, with our DFT code for the band edges and the permittivity, and pydefect 0.10.1 for the correction", "known_error": "Where two crystals' limits differed by 0.75 eV or more, the one with the lower value had reached the higher measured carrier density in 26 of 26 p-type pairs, mostly against three oxides, and 36 of 47 n-type ones, and in wide gaps the limits can be too hopeful by 0.7 eV or more."}, "notes": ["The limits are from vacancies of Hg, Cd and S; interstitial Hg, Cd and S; the antisites S on Hg, S on Cd, Hg on S and Cd on S. Net charges are in brackets, with any spin. With its electrons paired, each is taken at its usual charges, or, if it has none, at growing charges of both signs, up to one that is too great for it, and beyond 4 only as far as its ions' full charges lead. Unpaired electrons are tried where one of those states has a level for them. A listed state needn't be the defect's stable one anywhere in the gap, and at a high charge may include carriers that the host traps beside it. The supercell has 48 atoms, and its images lie 10.2 Å apart. There, at one mean-value k-point, away from Γ, VASP relaxed 50 defect structures with PBEsol, and then, with r²SCAN+rVV10, each defect's best at each charge that it held. A relaxation stops, often at its first step in the second functional, once it is predicted to gain under 4 meV more in the first or 8 meV in the second, and that gain is counted. One that runs out of steps may have up to 50 meV left. The size correction (after Kumagai and Oba) uses a static permittivity of 11.4.", "A limit is the Fermi level at which the first of these native defects costs nothing, and says nothing of whether a dopant dissolves or is shallow.", "The remaining notes are on the crystal's structure and ground state.", "Without spin–orbit coupling, a narrow gap in r²SCAN+rVV10 of a compound of Sb, Te, Hg or Tl can be too wide as well as too narrow."], "structure": {"cell": {"a": 5.861}, "sites": [["Hg", "1a", 0, 0, 0], ["Cd", "3c", 0, 0.5, 0.5], ["S", "4e", 0.2518, 0.2518, 0.2518]], "relaxed_in": "r²SCAN+rVV10", "starting_structure": "a calculated one from the Alexandria database"}, "values": {"host_band_gap_eV": 1.66, "p_type_limit_above_valence_band_eV": null, "n_type_limit_below_conduction_band_eV": -0.49, "growth_for_these_limits": "the best for each doping"}, "ground_state": {"method": "r²SCAN+rVV10", "program": "our DFT code", "energy_above_hull_meV_per_atom": 15, "magnetic_order": "none"}, "notes_on_the_results": {"notes": ["Aligned by the mean electrostatic potential, HSE06's valence-band top lies 0.36 eV below r²SCAN+rVV10's, and its conduction-band bottom 0.28 eV above r²SCAN+rVV10's, whose gap is 1.03 eV with the supercell's settings. These values leave out spin–orbit coupling, which hardly changes the ground state's gap. The chemical potentials are bounded by the crystal's competing phases, calculated in our DFT code with r²SCAN+rVV10 at 0 K. Any lower form of its own formula is ignored. These energies put the crystal 15 meV per atom above its competing phases of other formulas, which is within the functional's error, so it is taken as level with them, which narrows the chemical potentials' range or fixes them.", "p-type limit: not settled, since the whole cell rearranged around Hg on S (4+), which might pin first. The structures that did settle put it at −0.02 eV or more, counted from the valence-band top into the gap. Only with the Fermi level at that value would interstitial Cd (2+) cost nothing. This is with chemical potentials, counted from the elements at 0 K, of −0.48 eV for Hg, −1.57 eV for Cd and 0.00 eV for S, in equilibrium with elemental S, solid CdS from the Materials Project and solid HgS from the Materials Project.", "In that growth, with the Fermi level at the valence-band top, the formation energies, in the order in which the donors would pin it, are 0.03 eV for interstitial Cd (2+), 0.15 eV for interstitial Hg (2+), 0.51 eV for the S vacancy (2+), 0.61 eV for Hg on S (2+), 1.27 eV for S on Cd (3+, spin 1/2), 1.81 eV for S on Cd (4+), 1.92 eV for Cd on S (4+), 1.02 eV for S on Cd (2+), 1.58 eV for S on Hg (3+, spin 1/2), 2.43 eV for S on Hg (4+), 1.31 eV for S on Hg (2+), 2.17 eV for Cd on S (3+, spin 1/2), 2.26 eV for Cd on S (2+), 1.21 eV for S on Cd (+, spin 1/2), 1.45 eV for S on Hg (+, spin 1/2), 1.60 eV for interstitial Hg (+, spin 1/2), 1.98 eV for the S vacancy (+, spin 1/2), 2.28 eV for Hg on S (+, spin 1/2), 2.41 eV for interstitial Cd (+, spin 1/2) and 3.77 eV for Cd on S (+, spin 1/2). Where a defect costs more at a greater charge, by these energies it never takes that charge with the Fermi level in the gap. Interstitial Cd (2+) has 4 S at 2.55 Å and 6 Cd at 3.10 Å.", "n-type limit: −0.49 eV, counted from the conduction-band bottom into the gap, and so inside the band. Only with the Fermi level there would the Cd vacancy (2−) cost nothing. This is with chemical potentials, counted from the elements at 0 K, of 0.00 eV for Hg, −1.09 eV for Cd and −0.48 eV for S, in equilibrium with elemental Hg, solid CdS from the Materials Project and solid HgS from the Materials Project.", "In that growth, with the Fermi level at the conduction-band bottom, the formation energies, in the order in which the acceptors would pin it, are 0.99 eV for the Cd vacancy (2−), 1.07 eV for the Hg vacancy (2−), 2.68 eV for the S vacancy (2−), 3.35 eV for interstitial S (2−), 7.67 eV for Hg on S (4−), 5.81 eV for Hg on S (3−, spin 1/2), 3.97 eV for Hg on S (2−), 8.18 eV for Cd on S (4−), 2.05 eV for the Cd vacancy (−, spin 1/2), 2.25 eV for the S vacancy (−, spin 1/2), 6.96 eV for Cd on S (3−, spin 1/2), 2.47 eV for the Hg vacancy (−, spin 1/2), 5.19 eV for Cd on S (2−), 3.06 eV for interstitial S (−, spin 1/2), 3.61 eV for Hg on S (−, spin 1/2) and 4.80 eV for Cd on S (−, spin 1/2). Where a defect costs more at a greater charge, by these energies it never takes that charge with the Fermi level in the gap. Around the Cd vacancy (2−), its 4 nearest S (at first 2.53 Å away) move about 0.25 Å inwards.", "A hole or an electron in a wide orbital that is made of a band's own states is taken to move with that band's edge from r²SCAN to HSE06. The formation energies above include that change, which is 0.28 eV for interstitial Cd (+, spin 1/2), 0.36 eV for the Hg vacancy (−, spin 1/2), 0.56 eV for Hg on S (4−), 0.28 eV for Hg on S (−, spin 1/2), 0.28 eV for Hg on S (3−, spin 1/2), 0.28 eV for Cd on S (−, spin 1/2) and 0.28 eV for Cd on S (3−, spin 1/2)."]}, "run_times": {"this_property": ["Our DFT code, r²SCAN single point, 2 runs (8 atoms): 5 s (54 k-points) and 10 s (256 k-points) on 4 vCPUs (AMD EPYC).", "Our DFT code, r²SCAN single point with band energies, 3 runs (8 atoms): from 6 s (5×5×5 k-mesh, bands at 4 k-points) to 8 s (54 k-points, bands at 19 k-points) on 4 vCPUs (AMD EPYC), summing to 21 s.", "Our DFT code, HSE06 single point (8 atoms, 5×5×5 k-mesh): 24 s on 16 vCPUs (AMD EPYC).", "Our DFT code, r²SCAN DFPT Γ-point phonons, permittivity and Born charges with their ground state (8 atoms, 108 k-points, 500-point k-mesh for the density and further k-points of its own for the field's response): 48 s on 16 vCPUs (AMD EPYC).", "pydefect, finite-size charge corrections, 86 runs: 1 to 3 s each on 4 vCPUs, summing to 2.9 min.", "Its runs, timed or not, include those on the perfect crystal, and any on an element, but not those behind its hull of competing phases."]}}